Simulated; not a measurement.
{"formula": "ZrP2O7", "space_group": "Pnnm", "property": "point defect", "of": {"defect": "Hf on Zr's site"}, "method": {"name": "r²SCAN supercell at one k-point, searched from several starting structures in PBEsol, relaxed in VASP, given its energies by single points in our DFT code, corrected for its size, and set against HSE06's band edges", "program": "VASP 6.6.1 for the supercells' structures, with our DFT code for their energies, our DFT code for the band edges and the permittivity, and pydefect 0.10.1 for the correction", "known_error": "Twenty-nine levels of Ti to Cu, nearly all in tetrahedral semiconductors, were 0.2 eV from measured ones on average, but both in gaps of over 3.5 eV were 0.8 too high; formation energies were 0.5 eV off for Schottky and Frenkel pairs, nearly all in halides, and a like calculation of neutral oxygen vacancies was 0.8 eV off; those tests had no 4d or 5d guest. All those tests but the oxygen vacancies' had VASP's energies for the supercells, and not our DFT code's. The cells weren't relaxed again in our DFT code, which would usually change the energies only slightly."}, "notes": ["Charges from +2 to −2 were calculated, in a supercell of 80 atoms whose images lie 10.9 Å apart. There, at one mean-value k-point, away from Γ, VASP relaxed 15 defect structures with PBEsol, and then, with r²SCAN, the best at each charge that the defect held. A relaxation stops, often at its first step in the second functional, once it is predicted to gain under 4 meV more in the first or 8 meV in the second, and that gain is counted. One that runs out of steps may have up to 50 meV left. The size correction (after Kumagai and Oba) uses a static permittivity of 7.8 to 8.3 by axis.", "Where Hf has a partly filled d or f shell, its levels are less sure, since r²SCAN misplaces such a shell.", "O₂ is taken as no richer than at 1000 K and 1 bar, and all else is at 0 K.", "An electron that might trap itself beside it wasn't sought. Only the nearest neighbours are listed, so longer bonds may be left out. HSE06 often makes so wide a gap too narrow, by a few tenths of an eV or, in the widest, by over 2 eV, so levels may lie further from one edge or both than is given, and one just inside the true gap may be missed. The edges' error also passes into the formation energies of charged states, and of those with a shallow or localised carrier.", "Spin–orbit coupling is left out, though it is strong in the 5d shell of Hf, so any level or spin that involves that shell is less sure.", "The remaining notes are on the crystal's structure and ground state.", "A real form can lie above another if it is made at high pressure or temperature. DFT can also misrank two forms, as r²SCAN puts rutile above anatase, and hcp Co above bcc.", "The gap in r²SCAN is typically 20 to 30% too narrow, by our tests."], "caution": "Some of these results are doubtful; see the notes after them.", "structure": {"cell": {"a": 6.797, "b": 8.482, "c": 5.442}, "sites": [["Zr", "2a", 0, 0, 0], ["P", "4g", 0.1889, 0.3932, 0], ["O", "2c", 0, 0.5, 0], ["O", "4g", 0.1189, 0.2242, 0], ["O", "8h", 0.198, 0.933, 0.2691]], "relaxed_in": "r²SCAN", "starting_structure": "a measured one from the Crystallography Open Database"}, "values": {"host_band_gap_eV": 6.07, "stable_charges": [0], "transition_levels": [], "formation_energy_with_fermi_level_at_valence_band_top_eV": {"0": 0.2}, "formation_energy_with_fermi_level_in_mid_gap_eV": 0.2, "growth_for_these_energies": {"favours_the_defect": "most", "chemical_potentials_from_elements_at_0_K_eV": {"Hf": -5.56, "Zr": -5.1}, "in_equilibrium_with": ["solid HfP₂O₇ from the Materials Project"]}}, "ground_state": {"method": "r²SCAN", "program": "our DFT code", "energy_above_hull_meV_per_atom": 19, "magnetic_order": "none"}, "notes_on_the_results": {"notes": ["The perfect crystal gains by a distortion that a defect or a carrier set off in another calculation, so it is probably unstable at 0 K, and these numbers are for the undistorted form.", "Aligned by the mean electrostatic potential, HSE06's valence-band top lies 0.82 eV below r²SCAN's, and its conduction-band bottom 0.35 eV above r²SCAN's, whose gap is 4.90 eV with the supercell's settings. Unless it is said below, a deep level stays put while those edges move, so its depth changes by that edge's shift.", "The formation energies and levels are from single points in our DFT code with r²SCAN, at the same k-point, on the structures that VASP relaxed: the perfect cell's and the defect's at a charge of 0, and also as the trapped hole distorts it. The elements' energies are our DFT code's too, as the chemical potentials are. The structures, the spins, the orbitals that decide which states count and the relaxation that follows a capture are VASP's. So are r²SCAN's own gap and band edges above, and the energy by which the perfect crystal traps a carrier, which therefore compares only roughly with the energies here.", "At a charge of 0, it has 6 O at 2.04 Å, where Zr had 6 O at 2.07 Å. At a charge of +1 the defect has the localised hole. 65% of its orbital is on one O, with 26% in all on two more O nearby. The first O's bond to P, of 1.51 Å, lengthens by 0.05 Å, and its bond to Hf, of 2.04 Å, lengthens by 0.24 Å. The angle between those two bonds closes from 175° to 156°.", "The following capture's numbers are only for information, and aren't settled, since the energy of one of its two charges isn't. At a charge of +1 the defect can capture an electron from the conduction-band bottom, which frees 5.27 eV. The atoms then move, by 3.8 amu^½ Å in mass-weighted distance, and give 1.43 eV to phonons, so the emission peaks at 3.84 eV. Of that relaxation, 0.42 eV is the correction for the cell's size, mostly for the ions' polarisation beyond it. The motion and its forces are only those within the cell. By the forces that set off that motion, the phonons' mean energy is 82 meV, and so the Huang–Rhys factor is 17. That makes the band 0.81 eV wide at half its height in the cold, and 0.84 eV at 300 K. The two states' parabolas cross 2.6 eV up, which is the classical barrier to capture without light. Any error in HSE06's gap passes into these energies.", "A hole traps itself beside it by 0.77 eV, and in the perfect crystal by 0.89 eV, both by VASP, so the defect hardly binds it, and the energy and levels at a charge of +1 aren't counted.", "These numbers aren't settled, and are only for information. With the Fermi level at the valence-band top, the formation energy came out at −0.60 eV at a charge of +1. A localised carrier's energy is from an orbital of the distorted cell without it, and moves with its band edge from r²SCAN to HSE06. Counted from the valence-band top, the runs put the level (+1/0) at 0.80 eV.", "The remaining notes are on the crystal's structure and ground state.", "Its volume ends 6% larger than in the measured structure from which it began, which is beyond the usual error.", "The crystal lies 19 meV per atom above another structure of this formula, one built by analogy with a form of HfP₂O₇, in space group P2_1/c."]}, "run_times": {"this_property": ["Our DFT code, r²SCAN single point (20 atoms, 36 k-points): 9 s on 4 vCPUs (Intel Xeon).", "Our DFT code, HSE06 single point with band energies (20 atoms, 24 k-points, bands at 3 k-points): 65 s on 16 vCPUs (Intel Xeon).", "Our DFT code, r²SCAN single point with band energies (20 atoms, 90 k-points, bands at 4 k-points): 20 s on 4 vCPUs (Intel Xeon).", "Our DFT code, r²SCAN DFPT Γ-point phonons, permittivity and Born charges with their ground state (20 atoms, 36 k-points, further k-points of its own for the field's response): 35 s on 16 vCPUs (AMD EPYC).", "pydefect, finite-size charge corrections, 17 runs: 2 to 7 s each on 4 vCPUs (AMD EPYC), summing to 54 s.", "Our DFT code, r²SCAN single point, 3 runs (80 atoms, 1 k-point): 67 to 75 s each on 4 vCPUs (Intel Xeon), summing to 3.6 min.", "Our DFT code, r²SCAN single point with band energies (20 atoms, 90 k-points, bands at 14 k-points): 39 s on 4 vCPUs (Intel Xeon).", "Its runs, timed or not, include those on the perfect crystal, and any on an element, but not those behind its hull of competing phases."]}}